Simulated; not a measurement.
{"formula": "Sc3Mn2RuGe3", "space_group": "Amm2", "property": "magnetic moments under pressure", "method": {"name": "r²SCAN, from cells of slightly less and more volume with the shape and atoms relaxed, at 0 K", "program": "dft", "known_error": "In our tests of r²SCAN on three strongly magnetic metals, the net moment's fall with pressure was within 12% of the measured one in two of them, but three times too small in YFe₂, and in 29 crystals whose d ln m/d ln V was 1 or more, another meta-GGA found no magnetic order in half, and typically differed by a factor of two in the rest."}, "notes": ["The remaining notes are on the crystal's structure and ground state.", "r²SCAN can give a metal moments that are too large, or that the real one lacks, and can choose the wrong order."], "structure": {"cell": {"a": 3.966, "b": 11.637, "c": 6.634}, "sites": [["Sc", "2a", 0, 0, 0], ["Sc", "4d", 0, 0.2038, 0.3553], ["Mn", "4e", 0.5, 0.1199, 0.6826], ["Ru", "2b", 0.5, 0, 0.3289], ["Ge", "2a", 0, 0, 0.5656], ["Ge", "4e", 0.5, 0.1659, 0.0652]], "relaxed_in": "r²SCAN", "starting_structure": "a calculated one from the Open Quantum Materials Database"}, "values": {"log_moment_slope_with_log_volume": 0.75, "hydrostatic_bulk_modulus_GPa": 107}, "ground_state": {"method": "r²SCAN", "program": "dft", "energy_above_hull_meV_per_atom": 0, "magnetic_order": "antiferromagnetic"}, "notes_on_the_results": {"notes": ["With 2% less and more volume (steps of 0.02 in ln V), and the shape and atoms relaxed, in the same magnetic order, the pressure changes by +2.24 and −2.05 GPa, which is a bulk modulus of 107 GPa. Each 1% of volume changes a by 0.41%, b by 0.35% and c by 0.24%.", "The integral of the spin density's size, which is 0.97 μB per atom, changes by −1.54% when squeezed and by +1.46% when stretched, so d ln m/d ln V is 0.75."]}, "run_times": {"this_property": ["r²SCAN relaxation in a fixed cell, 6 runs (18 atoms, 270 k-points, spin-polarised): from 1.7 min (3 steps) to 3.6 min (5 steps) on 16 vCPUs, summing to 17 min."]}}